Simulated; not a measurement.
{"formula": "AgMoTeO6", "space_group": "P-31c", "property": "Bader charges", "method": {"name": "r²SCAN, with Bader's analysis of the density", "program": "our DFT code", "known_error": "In our tests on over 100 crystals, our DFT code's and VASP's mean charges of an element differed by 0.01 e in the median, and by about 0.3 e at most, in perchlorates, where our DFT code's match a calculation with all the electrons."}, "notes": ["A Bader charge is not an oxidation state: in a salt it's usually smaller, and in an alloy it also counts how the atoms share the space.", "Our own script averages the atoms' charges, and gives any maximum of the density on a bond between two like atoms of a non-metal or metalloid to those atoms.", "The values leave out spin–orbit coupling.", "The remaining notes are on the crystal's structure and ground state.", "r²SCAN can choose the wrong magnetic order, or give one to a crystal that really has none."], "caution": "The crystal's structure or ground state is in some doubt; see the notes after the results.", "values": {"mean_charges_e": {"Ag": 0.83, "Mo": 2.62, "Te": 3.28, "O": -1.12}, "mean_basin_volumes_Å3": {"Ag": 18.9, "Mo": 9.6, "Te": 9.2, "O": 13.9}}, "structure": {"cell": {"a": 5.282, "c": 10.011}, "sites": [["Ag", "2b", 0, 0, 0], ["Mo", "2c", "1/3", "2/3", 0.25], ["Te", "2d", "2/3", "1/3", 0.25], ["O", "12i", 0.0016, 0.391, 0.6415]], "relaxed_in": "r²SCAN", "starting_structure": "a calculated one from the Alexandria database"}, "ground_state": {"method": "r²SCAN", "program": "our DFT code", "energy_above_hull_meV_per_atom": 118, "magnetic_order": "antiferromagnetic", "kind_of_order_is_decided_in_this_method": false}, "notes_on_the_results": {"notes": ["The remaining notes are on the crystal's structure and ground state.", "The magnetic order is undecided, since the states that were compared may fill their orbitals differently.", "In its magnetic order, a distortion shifts atoms by up to 0.02 Å, which is averaged out in the structure that is given.", "Without a U, the gap in r²SCAN of a compound with moments on an open d shell can be several times too narrow."]}, "run_times": {"this_property": ["Our DFT code, r²SCAN single point with Bader charges (36 atoms, 90 k-points, spin-polarised): 66 s on 16 vCPUs (AMD EPYC)."]}}